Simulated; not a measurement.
{"formula": "ZnTe", "space_group": "F-43m", "property": "a dopant's or impurity's charge states, levels and formation energy", "of": {"defect": "Au on Zn's site"}, "series": ["Guests on Zn's site in ZnTe (F-43m)", "Au on Zn's site in different crystals"], "results": {"r²SCAN+rVV10": {"method": {"name": "r²SCAN+rVV10 supercell at one k-point, searched from several starting structures in PBEsol, corrected for its size, and set against HSE06's band edges, with the energies of the states that are stable or nearly so from a larger supercell of 128 atoms", "program": "VASP 6.6.1 for the supercells and the alignment of the band edges, and our DFT code for the host's permittivities, gap in HSE06 and competing phases, with our own scripts for the search, the relaxations and the size correction", "known_error": "As it's run here, against 33 measured levels of 4d and 5d metals on a site (21 in Si or Ge), this method was 0.18 eV off on average, or 14% of the gap (35% at worst), and mostly too high, where guessing mid-gap is 26% off. Any that it didn't find in the gap (5) count as at its edge. That passed our mark. As it's run here, 23 levels of single acceptors were 0.20 eV from measured ones on average, or 48% of their mean depth, and mostly too deep. It gave no value for 1 more, which may be the harder ones. The tests of the method as it's run here weren't blind: the calculation, and our rules for which values count, were refined after results on those cases had been seen, though nothing was fitted to them. With earlier builds and no larger supercell, a blind test missed our pass mark on 15 acceptors, whose depths were 0.20 eV from measured ones on average (75% of the mean depth), and mostly too large. Formation energies were checked only for 8 interstitial 3d metals in Si, and were 0.43 eV (16%) from measured ones on average, and mostly too low.", "formation_energies": "They are VASP's, all raised by 0.05 eV, which is our DFT code's difference from it on single points at a charge of −1, each with its own elements. That is because VASP's PAW files here are lighter."}, "values": {"host_band_gap_in_HSE06_eV": 2.32, "stable_charges": [0, -1], "transition_levels": [{"charges": "0/-1", "above_valence_band_eV": 0.32, "below_conduction_band_eV": 2.01}], "formation_energy_with_fermi_level_at_valence_band_top_eV": {"0": 2.06, "-1": 2.37}, "formation_energy_with_fermi_level_in_mid_gap_eV": 1.21, "growth_for_these_energies": {"chemical_potentials_from_elements_at_0_K_eV": {"Au": 0.0, "Zn": 0.0}}, "unpaired_electrons": {"0": 1, "-1": 0}}, "bader_charges": {"method": "Bader's partition of r²SCAN+rVV10's density in our DFT code, on VASP's structures and spins, in units of e. They are usually much smaller than formal charges.", "by_the_cell's_charge": {"0": {"guest": -0.26, "atom_that_it_replaces": 0.6, "nearest_neighbours": [{"element": "Te", "count": 4, "mean_charge": -0.4, "in_the_perfect_crystal": -0.6}]}, "−1": {"guest": -0.3, "atom_that_it_replaces": 0.6, "nearest_neighbours": [{"element": "Te", "count": 4, "mean_charge": -0.46, "in_the_perfect_crystal": -0.6}]}}}, "second_code": {"method": "Our DFT code repeated the stable states in r²SCAN+rVV10 as single points on VASP's structures and spins, with its own PAW files and its own energies of the elements. It then searched each for a lower electronic state, with the spin free and the atoms held. The structures, the band edges, any change in a larger supercell and any hydrogen-like estimate are taken from the first calculation, so those aren't checked.", "levels_above_valence_band": {"(0/−1)": {"VASP_eV": 0.32, "dft_eV": 0.32, "difference_as_percent_of_the_gap": 0.0}}, "formation_energy_from_the_elements_in_mid_gap": {"VASP_eV": 1.16, "dft_eV": 1.21, "difference_as_percent": 4.8}, "search_by_charge": {"0": "It found no state more than 0.05 eV lower.", "−1": "It found no state more than 0.05 eV lower."}}}, "HSE06": {"method": {"name": "HSE06 supercell at one k-point, with the atoms relaxed from where r²SCAN+rVV10 left them after a search in PBEsol, and corrected for its size, with r²SCAN+rVV10's changes of energy in a larger supercell of 128 atoms", "program": "Our DFT code, after the semilocal runs in VASP 6.6.1, with our own scripts for the search, the relaxations and the size correction", "known_error": "As it's run here, against 33 measured levels of 4d and 5d metals on a site (21 in Si or Ge), this method was 0.12 eV off on average, or 10% of the gap (32% at worst), and mostly too high, where guessing mid-gap is 26% off. Any that it didn't find in the gap (6) count as at its edge. That passed our mark. As it's run here, 22 levels of single acceptors were 0.12 eV from measured ones on average, or 29% of their mean depth. It gave no value for 2 more, which may be the harder ones. The tests of the method as it's run here weren't blind: the calculation, and our rules for which values count, were refined after results on those cases had been seen, though nothing was fitted to them."}, "values": {"host_band_gap_eV": 2.32, "stable_charges": [0, -1], "further_charges_may_be_stable": true, "transition_levels": [{"charges": "0/-1", "above_valence_band_eV": 0.42, "below_conduction_band_eV": 1.91, "doubt": "Its hole may be widely spread, which in so small a cell makes it too deep"}]}}, "DD-RSH-CAM": {"method": {"name": "DD-RSH-CAM supercell at one k-point, with the atoms relaxed from where r²SCAN+rVV10 left them after a search in PBEsol, and corrected for its size, with r²SCAN+rVV10's changes of energy in a larger supercell of 128 atoms", "program": "Our DFT code, after the semilocal runs in VASP 6.6.1, with our own scripts for the search, the relaxations and the size correction", "known_error": "As it's run here, against 31 measured levels of 4d and 5d metals on a site (21 in Si or Ge), this method was 0.17 eV off on average, or 13% of the gap (32% at worst), and mostly too high, where guessing mid-gap is 25% off. Any that it didn't find in the gap (6) count as at its edge. That passed our mark. It gave no value for 2 more. As it's run here, 20 levels of single acceptors were 0.53 eV from measured ones on average, or 122% of their mean depth, and mostly too deep. We count that as a miss. It gave no value for 4 more, which may be the harder ones. The tests of the method as it's run here weren't blind: the calculation, and our rules for which values count, were refined after results on those cases had been seen, though nothing was fitted to them."}, "values": {"stable_charges": null, "transition_levels": null}}}, "formation_energy_from_the_elements_in_mid_gap": {"about": "The guest comes from its element at 0 K, and any atom that it replaces returns to its own, so no compound limits their chemical potentials. The Fermi level is in the middle of HSE06's gap, and each method has its own lowest charge there. The elements have r²SCAN's structures and magnetic orders in each method, but for weak moments and moves worth under 0.05 eV, and any change that r²SCAN found in a larger supercell is added in each. Unless it's noted otherwise, the r²SCAN and rev-vdW-DF2 values are VASP's, shifted by our DFT code's difference from it on single points in r²SCAN. The HSE06 value comes from the same code and supercells as its levels, with no dispersion forces. The rev-vdW-DF2 value comes from single points in VASP on r²SCAN's structures and spins, at each charge within 0.5 eV of the lowest in r²SCAN. HSE06's and rev-vdW-DF2's formation energies haven't been checked against measurements.", "r²SCAN+rVV10": {"program": "VASP, shifted towards our DFT code", "charge": -1, "energy_eV": 1.21}, "HSE06": {"program": "our DFT code", "charge": -1, "energy_eV": 1.15, "by_charge_with_fermi_level_at_valence_band_top_eV": {"0": 1.9, "−1": 2.31}}, "rev-vdW-DF2": {"program": "VASP, shifted towards our DFT code", "charge": -1, "energy_eV": 1.13}, "agreement": {"on_the_sign": "they agree", "spread_eV": 0.08, "spread_as_percent_of_the_mean_size": 7}}, "explaining_quantities": {"about": "These are for the first supercell, and the charges that came out stable, except those whose energy is only an estimate. Each functional relaxes from the last one's structure, and stops once it's predicted to gain under 8 meV more (16 in r²SCAN, after its first step), so distances may be a few hundredths of an Å off its own minimum, or still the last one's. One k-point can split bonds that should be equal, by as much as 6% for a soft centre in a narrow gap, and so a splitting of that size doesn't show a real distortion. A guest's move off its site may be false too. Orbitals are Kohn–Sham ones at the supercell's one k-point, which misses the band edges, and count from that functional's own valence-band top with no correction for the cell's charge, so they aren't transition levels. The nearest atoms needn't all be bonded.", "host_band_edges_on_r²SCAN+rVV10's_structure_with_the_mean_potentials_aligned": {"r²SCAN+rVV10": {"valence_band_top_eV": 0.0, "conduction_band_bottom_eV": 1.84}, "HSE06": {"valence_band_top_eV": -0.28, "conduction_band_bottom_eV": 2.05}}, "host_static_permittivity_in_r²SCAN_principal_values": [10.3, 10.3, 10.3], "r²SCAN+rVV10": {"moments_and_shares": "within VASP's atomic spheres", "nearest_atoms_of_the_replaced_atom_Å": {"Te": [2.63, 2.63, 2.64, 2.64]}, "by_charge": {"0": {"no_atom_moved_in_this_functional": true, "nearest_atoms_Å": {"Te": [2.66, 2.66, 2.71, 2.71]}, "guest_off_its_site_Å": 0.07, "largest_move_of_a_host_atom_Å": 0.07, "the_cell's_moment_μB": 1, "moment_on_the_guest_μB": 0.12, "highest_filled_orbital": {"eV": 0.09, "percent_on_the_guest": 12}, "lowest_empty_orbital": {"eV": 0.27, "percent_on_the_guest": 18}}, "-1": {"no_atom_moved_in_this_functional": true, "nearest_atoms_Å": {"Te": [2.66, 2.66, 2.7, 2.7]}, "guest_off_its_site_Å": 0.07, "largest_move_of_a_host_atom_Å": 0.08, "the_cell's_moment_μB": 0, "highest_filled_orbital": {"eV": 0.32, "percent_on_the_guest": 22}, "lowest_empty_orbital": {"eV": 2.6, "percent_on_the_guest": 1}}}}, "HSE06": {"moments_and_shares": "Hirshfeld's and Voronoi's, in our DFT code", "nearest_atoms_of_the_replaced_atom_Å": {"Te": [2.63, 2.63, 2.64, 2.64]}, "by_charge": {"0": {"nearest_atoms_Å": {"Te": [2.68, 2.68, 2.72, 2.72]}, "guest_off_its_site_Å": 0.08, "largest_move_of_a_host_atom_Å": 0.1, "the_cell's_moment_μB": 1, "moment_on_the_guest_μB": 0.16, "highest_filled_orbital": {"eV": 0.02, "percent_on_the_guest": 7}, "lowest_empty_orbital": {"eV": 0.53, "percent_on_the_guest": 17}}, "-1": {"no_atom_moved_in_this_functional": true, "nearest_atoms_Å": {"Te": [2.66, 2.66, 2.7, 2.7]}, "guest_off_its_site_Å": 0.07, "largest_move_of_a_host_atom_Å": 0.08, "the_cell's_moment_μB": 0, "highest_filled_orbital": {"eV": 0.27, "percent_on_the_guest": 15}, "lowest_empty_orbital": {"eV": 3.15, "percent_on_the_guest": 0}}}}, "DD-RSH-CAM": {"moments_and_shares": "Hirshfeld's and Voronoi's, in our DFT code", "nearest_atoms_of_the_replaced_atom_Å": {"Te": [2.63, 2.63, 2.64, 2.64]}, "by_charge": {"+1": {"is_settled": false, "nearest_atoms_Å": {"Te": [2.66, 2.67, 2.74, 2.73]}, "guest_off_its_site_Å": 0.11, "the_cell's_moment_μB": 2, "moment_on_the_guest_μB": 0.28, "highest_filled_orbital": {"eV": -0.07, "percent_on_the_guest": 3}, "lowest_empty_orbital": {"eV": 0.48, "percent_on_the_guest": 17}}, "0": {"is_settled": false, "nearest_atoms_Å": {"Te": [2.67, 2.68, 2.71, 2.72]}, "guest_off_its_site_Å": 0.08, "largest_move_of_a_host_atom_Å": 0.09, "the_cell's_moment_μB": 1, "highest_filled_orbital": {"eV": 0.02, "percent_on_the_guest": 6}, "lowest_empty_orbital": {"eV": 0.78, "percent_on_the_guest": 15}}, "-1": {"is_settled": false, "no_atom_moved_in_this_functional": true, "nearest_atoms_Å": {"Te": [2.66, 2.66, 2.7, 2.7]}, "guest_off_its_site_Å": 0.07, "largest_move_of_a_host_atom_Å": 0.08, "the_cell's_moment_μB": 0, "highest_filled_orbital": {"eV": 0.28, "percent_on_the_guest": 13}, "lowest_empty_orbital": {"eV": 3.55, "percent_on_the_guest": 0}}}}}, "structure": {"host": {"relaxed_in": "r²SCAN+rVV10", "relaxed_by": "our DFT code", "cell": {"a": 6.081}, "sites": [["Zn", "4a", 0, 0, 0], ["Te", "4c", 0.25, 0.25, 0.25]], "starting_structure": "a measured one from the Crystallography Open Database"}, "defect_in_r²SCAN+rVV10": {"supercell_vectors_Å": [[9.122, 0.0, -9.122], [0.0, 9.122, -9.122], [9.122, 9.122, 0.0]], "the_16_nearest_atoms_from_the_guest_by_charge_Å": {"0": [["Te", 1.55, 1.47, 1.57], ["Te", -1.58, 1.47, -1.57], ["Te", 1.51, -1.65, -1.52], ["Te", -1.52, -1.64, 1.52], ["Zn", 3.03, 2.98, 0.03], ["Zn", -0.04, 2.98, -3.04], ["Zn", 3.01, -0.07, -3.02], ["Zn", 0.01, 2.99, 3.04], ["Zn", -3.05, 2.98, -0.03], ["Zn", -3.02, -0.07, 3.01], ["Zn", 3.03, -0.06, 3.05], ["Zn", -3.05, -0.06, -3.04], ["Zn", 3.03, -3.11, 0.0], ["Zn", -0.01, -3.11, 3.04], ["Zn", -3.04, -3.11, 0.0], ["Zn", 0.0, -3.12, -3.04]], "-1": [["Te", 1.56, 1.48, 1.57], ["Te", -1.57, 1.47, -1.57], ["Te", -1.54, -1.62, 1.52], ["Te", 1.52, -1.62, -1.54], ["Zn", 3.03, 2.96, 0.03], ["Zn", 0.02, 2.96, 3.03], ["Zn", -0.04, 2.96, -3.04], ["Zn", -3.05, 2.96, -0.04], ["Zn", 3.02, -0.12, -3.03], ["Zn", -3.04, -0.11, 3.02], ["Zn", 3.03, -0.06, 3.03], ["Zn", -3.04, -0.06, -3.05], ["Zn", -0.03, -3.1, 3.02], ["Zn", 3.02, -3.1, -0.04], ["Zn", -3.03, -3.11, 0.02], ["Zn", 0.03, -3.11, -3.04]]}}}, "notes": {"on all the methods": ["Charges from +3 to −1 were calculated, in a supercell of 54 atoms whose images lie 12.9 Å apart. There, at one mean-value k-point, away from Γ, VASP relaxed 32 defect structures with PBEsol, and then, with r²SCAN+rVV10, the best at each charge that the defect held. A relaxation stops, often at its first step in the second functional, once it is predicted to gain under 4 meV more in the first or 8 meV in the second (16 after its first step), and that gain is counted. One that runs out of steps may have up to 50 meV left. The size correction (after Kumagai and Oba) uses a static permittivity of 10.3. Of the structures in PBEsol, 16 began from random distortions, at charges of +2, +1, 0 and −1. Where PBEsol left other forms near the best there, the lowest few were relaxed in r²SCAN+rVV10 too. That stage found no clearly lower state that is counted. That gave no clearly lower state that is counted.", "Every value leaves out spin–orbit coupling, which in r²SCAN+rVV10 narrows the host's gap by 0.27 eV (15%). It is strong in the 5d shell of Au, so any level or spin that involves that shell is less sure.", "The host was relaxed with its symmetry kept. On a coarser k-mesh that both codes took, VASP's gap with the supercell's PAW files differs from our DFT code's in HSE06 by −0.140 eV (−6.0%), and in DD-RSH-CAM by −0.109 eV (−3.9%). The conduction-band bottom is set by our DFT code's gap, so depths below it from VASP's cells would change by as much against VASP's own.", "DD-RSH-CAM's share of exact exchange comes from the electronic permittivity in r²SCAN, and wasn't made self-consistent. Fitted to the screening in the random-phase approximation on r²SCAN's bands, its inverse range is 1.19 Å⁻¹.", "The search can still miss a lower structure. In 91 settled defects of a random sample, twelve further random starting structures at each charge that they held lowered the least energy at some Fermi level by over 0.1 eV in 11, in r²SCAN's first supercell. The median of those falls was 0.4 eV (17% of the gap), and the largest 1.9 eV. Counting unstable charges too, 27 of 424 states fell by over 0.1 eV. This record's values include no such further random structures.", "To scale any error here, 0.1 eV is 4.3% of this crystal's gap in HSE06. The tests and other runs of ours that the methods' notes cite mostly used earlier builds of the programs."], "on r²SCAN+rVV10": ["Aligned by the mean electrostatic potential, HSE06's valence-band top lies 0.28 eV below r²SCAN+rVV10's, and its conduction-band bottom 0.21 eV above r²SCAN+rVV10's, whose gap is 1.84 eV with the supercell's settings. Unless it is said below, a deep level stays put while those edges move, so its depth changes by that edge's shift.", "With r²SCAN+rVV10, VASP also relaxed the states that are stable or nearly so in a larger supercell, of 128 atoms whose images lie 17.2 Å apart, and corrected them likewise. That changed their energies by +0.02 eV at +1, +0.08 eV at 0 and −0.02 eV at −1. The results include those changes, while the structures and the relaxation that follows a capture are the first cell's. Any other charge takes the change of the nearest one that was repeated. Counting from the valence-band top, the first cell alone gave (0/−1) at 0.42 eV. A still larger cell might move (0/−1) by up to as much again, either way.", "At a charge of 0 the hole has a wide orbital made of the band's own states, so that hole's energy is counted from the valence-band top, and moves with it from r²SCAN to HSE06.", "At a charge of 0, with one unpaired electron and 54% of the atoms' spin on one Au and three Te, it has 4 Te at 2.66 to 2.71 Å, where Zn had 4 Te at 2.63 Å. At a charge of −1, it has 4 Te at 2.66 to 2.70 Å, where Zn had 4 Te at 2.63 Å.", "The following capture's numbers are only for information, and aren't settled, since a carrier has a wide orbital, which so small a cell confines. At a charge of 0 the defect can capture an electron from the conduction-band bottom, which frees 2.01 eV. The atoms then move, by 1.3 amu^½ Å in mass-weighted distance, and give 0.08 eV to phonons, so the emission peaks at 1.92 eV. Of that relaxation, 0.05 eV is the correction for the cell's size, mostly for the ions' polarisation beyond it. The motion and its forces are only those within the cell. They relax too little within the cell for the phonons' energy to be told from noise, but by a classical estimate the band is 0.15 eV wide at half its height at 300 K. As it came, that energy is 20 meV, for a Huang–Rhys factor of 4.1, which is only for information. Any error in HSE06's gap passes into these energies.", "Where Au has a partly filled d or f shell, its levels are less sure, since r²SCAN misplaces such a shell.", "These further numbers aren't settled. At a charge of 0 the search for a trapped hole found one that is bound by 0.67 eV, but only 24% of it lies on its leading atom. The distortion that traps the hole costs 0.12 eV, so that its light would peak at 1.53 eV.", "With the Fermi level at the valence-band top, the formation energy is 2.45 eV at a charge of +2 and 2.17 eV at +1. By these runs those charges are never stable, and in a larger cell the defect may not keep them.", "The formation energies count from the elements at 0 K, and not from a real growth, since a compound that limits that is held out so that predictions can be checked on it. So they don't tell how readily the defect forms, and may be below zero.", "Only the nearest neighbours are listed, so longer bonds may be left out."], "on HSE06": ["Our DFT code then relaxed the perfect cell and five of the defect's structures in HSE06, on the same lattice but without dispersion forces. The perfect cell's atoms hardly moved. The valence-band top is the perfect cell's highest level, moved by HSE06's step from its k-point to the true top, and the gap of 2.3 eV is HSE06's by our DFT code.", "A carrier that is widely spread in r²SCAN isn't shown to be localised in the hybrid. In so small a cell such a hole's exchange with itself and the size correction tend to make its level too deep, and it may really be shallow.", "At each structure's end our DFT code searched for a lower electronic state, with the net spin free. The atoms were held in that search, so it can miss a state that is lower only once they have moved. For the states that count it found none more than 0.03 eV lower.", "With r²SCAN+rVV10, VASP also relaxed the states that are stable or nearly so in a larger supercell, of 128 atoms whose images lie 17.2 Å apart, and corrected them likewise. That changed their energies by +0.02 eV at +1, +0.08 eV at 0 and −0.02 eV at −1. HSE06 wasn't run in that cell, and its energies at those charges are given the same changes. A still larger cell might move a level by up to as much again, either way. Any other charge takes the change of the nearest one that was repeated.", "As the Fermi level rises through the gap, the defect's charge goes from 0 to −1. (0/−1) lies 0.42 eV above the valence-band top and 1.91 eV below the conduction-band bottom. No positive state was found to be stable in the gap (though the crossing (+1/0) lies only 0.01 eV inside the valence band).", "Counting from the valence-band top, the study from r²SCAN+rVV10's energies, in the same gap, has (0/−1) at 0.32 eV.", "At a charge of 0, with one unpaired electron and 63% of the atoms' spin on three Te and one Au, it has 4 Te at 2.68 to 2.72 Å, where Zn had 4 Te at 2.63 Å. At a charge of −1, it has 4 Te at 2.66 to 2.70 Å, where Zn had 4 Te at 2.63 Å.", "The defect's own relaxation in HSE06 gained 0.01 eV at +2, 0.02 eV at +1, 0.01 eV at 0 and 0.00 eV at −1.", "The following capture's numbers are only for information, and aren't settled, since a carrier has a wide orbital, which so small a cell confines. At a charge of 0 the defect can capture an electron from the conduction-band bottom, which frees 1.91 eV. The atoms then move, by 1.8 amu^½ Å in mass-weighted distance, and give 0.13 eV to phonons, so the emission peaks at 1.78 eV. Of that relaxation, 0.05 eV is the correction for the cell's size, mostly for the ions' polarisation beyond it. The motion and its forces are only those within the cell. They relax too little within the cell for the phonons' energy to be told from noise, but by a classical estimate the band is 0.19 eV wide at half its height at 300 K. As it came, that energy is 20 meV, for a Huang–Rhys factor of 6.4, which is only for information. The two states' parabolas cross 6.3 eV up, which is the classical barrier to capture without light. Any error in HSE06's gap passes into these energies.", "Where Au has a partly filled d or f shell, its levels are less sure, since its starting structures and spins come from semilocal functionals, and a hybrid too can misplace such a shell.", "These further numbers aren't settled. Another state at a charge of +1 isn't counted, since a carrier has a wide orbital, which in so small a cell gains too much by exchange with itself. If it is counted, then by HSE06's own states, at +2, +1, 0 and −1, (+1/0) lies 0.11 eV above the valence-band top. The energy of a hole in a wide orbital depends on the cell. At its one k-point, the perfect crystal's highest filled level lies 0.12 eV below the valence-band top, and the hole gains up to 0.09 eV by exchange with itself.", "Only the nearest neighbours are listed, so longer bonds may be left out."], "on DD-RSH-CAM": ["Our DFT code then relaxed the perfect cell and five of the defect's structures in DD-RSH-CAM, on the same lattice but without dispersion forces. The perfect cell's atoms hardly moved. The valence-band top is the perfect cell's highest level, moved by DD-RSH-CAM's step from its k-point to the true top, and the gap of 2.8 eV is DD-RSH-CAM's by our DFT code. DD-RSH-CAM's share of exact exchange falls from 100% at short range to 13% at long range, which is the inverse of the crystal's electronic permittivity, and is half way between at 0.4 Å.", "At each structure's end our DFT code searched for a lower electronic state, with the net spin free. The atoms were held in that search, so it can miss a state that is lower only once they have moved. For the states that count it found none more than 0.03 eV lower.", "With r²SCAN+rVV10, VASP also relaxed the states that are stable or nearly so in a larger supercell, of 128 atoms whose images lie 17.2 Å apart, and corrected them likewise. That changed their energies by +0.02 eV at +1, +0.08 eV at 0 and −0.02 eV at −1. DD-RSH-CAM wasn't run in that cell, and its energies at those charges are given the same changes. A still larger cell might move a level by up to as much again, either way. Any other charge takes the change of the nearest one that was repeated.", "Its levels in DD-RSH-CAM aren't settled, since at a charge of +1 a carrier has a wide orbital, which in so small a cell gains up to 0.2 eV too much by exchange with itself.", "Counting from the valence-band top, the study from r²SCAN+rVV10's energies, in HSE06's gap of 2.3 eV, has (0/−1) at 0.32 eV. That puts (0/−1) 2.01 eV below HSE06's conduction-band bottom.", "These further numbers aren't settled. By DD-RSH-CAM's own states, at +2, +1, 0 and −1, (+1/0) lies 0.14 eV above the valence-band top, and (0/−1) lies 0.55 eV above the valence-band top. The energy of a hole in a wide orbital depends on the cell. At its one k-point, the perfect crystal's highest filled level lies 0.11 eV below the valence-band top, and the hole gains up to 0.20 eV by exchange with itself. At a charge of +1 another structure lies 0.08 eV lower, but there a carrier has a wide orbital, which in so small a cell gains too much by exchange with itself."]}, "run_times": ["HSE06 single point, with a search for lower states, in our DFT code, 2 runs (54 atoms): 16 s each on one H200.", "HSE06 relaxation, with a search for lower states, in our DFT code, 4 runs (54 atoms): 15 to 34 s each on one H200.", "HSE06 band edges of the host in our DFT code (2 atoms): 9 s on 16 vCPUs (AMD EPYC).", "HSE06 relaxation, with a search for lower states, in our DFT code, 2 runs (54 atoms): 28 to 35 s each on one H100.", "DD-RSH-CAM single point, with a search for lower states, in our DFT code (54 atoms): 28 s on one H100.", "DD-RSH-CAM relaxation, with a search for lower states, in our DFT code, 5 runs (54 atoms): 15 to 45 s each on one H200.", "DD-RSH-CAM band edges of the host in our DFT code (2 atoms): 7 s on 16 vCPUs (AMD EPYC).", "DD-RSH-CAM relaxation, with a search for lower states, in our DFT code (54 atoms): 39 s on one H100.", "HSE06 single point of a reference in our DFT code, 2 runs (1 to 2 atoms): 9 to 24 s each on 8 vCPUs (AMD EPYC).", "r²SCAN+rVV10 single point, with a search for lower states, in our DFT code, 3 runs (54 atoms): 41 to 120 s each on 8 vCPUs (AMD EPYC).", "r²SCAN+rVV10 single point of a reference in our DFT code, 2 runs (1 to 2 atoms): 4 to 5 s each on 8 vCPUs (AMD EPYC)."]}